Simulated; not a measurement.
{"property": "adsorption energy beyond DFT", "adsorbate": "H2O", "adsorbate_name": "water", "adsorbate_formula": "H2O", "surface": "bare W(110)", "series": ["Adsorption of the hydrides of C, N, O and F on bare W(110), changing the element", "Adsorption of the hydrides of group 16 on bare W(110), changing the element", "Adsorption of water and the alcohols, ROH, on bare W(110), changing the group R", "Adsorption of OHx on bare W(110), changing the number of H", "Adsorption of oxidants on bare W(110), changing the oxidant", "Adsorption of H2O on the close-packed faces of bare metals, changing the metal", "Adsorption of H2O on the metals, nitrides and oxides that meet in selective deposition, changing the surface"], "definition": "The energy of the slab with one adsorbate, less those of the relaxed clean slab and the free adsorbate, so that a negative one means binding. It has no zero-point, thermal or spin–orbit term.", "slab": "The slab was cut from the bulk crystal, with 4 atomic layers. The lowest 2 are held at the bulk's places. Its cell has 64 W, and one adsorbate on one side, which is 0.88 per nm².", "structures": "A value beyond DFT is from single points on r²SCAN+rVV10's lattice and structures, and not at its own minimum. The structure with the adsorbate is the lowest found in which it stays whole, from poses that learned potentials proposed. Its O is bonded to 1 W of the surface.", "methods": {"RPA": "Exact exchange and the RPA's correlation on PBEsol's orbitals, with PAW, cutoffs of 570 eV for the orbitals and 200 eV for the response, and the DFT code's own corrections for that cutoff and for the mesh. It takes the whole slab, without spin, in a cell 22 Å high, with a shifted 2×2 mesh, and the free adsorbate in a box. The slab has Fermi–Dirac smearing of 0.1 eV.", "the functionals": "Plane-wave PAW DFT, with a dipole correction and Gaussian smearing of 0.2 eV, extrapolated to none. r²SCAN+rVV10 relaxed the slabs at a cutoff of 570 eV with a Γ-centred 3×3 mesh. rev-vdW-DF2, vdW-DF2 and RPBE each relaxed the lowest structure and its references again, with no search of its own (so a looser form may be lower in it) and with the slab scaled to its own lattice, at 510 eV (570 for vdW-DF2). The free adsorbate is in a box, at Γ with 0.01 eV of smearing. The DFT code's cutoffs are the middle of a smooth edge, and its single points have its search for lower electronic states. The slab's runs have no spin."}, "known_errors": {"beyond DFT": "This sort of face and adsorbate is unchecked against measurements. Against 16 measured energies of NH₃ and small organic molecules on Cu, Ag, Au and Pt, RPA erred by 0.12 eV (18%) on average, and missed our marks for changes between like cases; r²SCAN+rVV10 erred by 0.22 eV (31%) in the same cases. In tests of convergence alone, a finer mesh or a higher response cutoff moved the RPA by 0.01 eV (1%) on average.", "the functionals": "Against 16 measured energies of NH₃ and small organic molecules on Cu, Ag, Au and Pt, r²SCAN+rVV10 failed our check. It missed them by 0.22 eV on average (31% of their mean), always binding too strongly, and changes between like cases by 0.22 eV (42%). The other methods' errors in the energies were 11% in rev-vdW-DF2, 34% in vdW-DF2 and 55% in RPBE (4 cases). Against the RPA on its own structures, on Cu, Ru, Mo and TiN, r²SCAN+rVV10 bound molecules more strongly by 0.42 eV on average (44%, in 38 cases), and atoms and radicals by 0.45 eV (12%, in 17). rev-vdW-DF2 did so by 21% and 13%. In 70 random cases, two searches that were at least as thorough as this one differed by over 0.05 eV in five (by up to 1.2 eV, or about 50%), and in a sixth only one of them found a minimum with the molecule whole. So a lower structure is missed in a few per cent or more. In 25 cases, 1.3 to 2 times the area moved the energy by 0.02 eV on average (1%), and 0.19 at most. On ten metallic faces two more held layers moved CO's and O's energies by 0.06 eV on average (2%), and by 0.13 at most."}, "adsorption_energy_eV": {"RPA": -0.62, "r²SCAN+rVV10": -0.86, "rev-vdW-DF2": -0.72, "vdW-DF2": -0.52, "RPBE": -0.35}, "agreement": "All the methods agree on the sign.", "structure": {"about": "In Å, from the slab's nearest atom, with z along the outward normal.", "cell_ang": [[10.951, 0.0, 0.0], [-3.65, 10.325, 0.0], [0.0, 0.0, 24.0]], "adsorbate": ["O -0.03 0.01 2.26", "H 0.81 0.36 2.58", "H -0.11 -0.90 2.57"], "nearest_atoms_of_the_slab": ["W 0.00 0.00 0.00", "W 0.91 -2.60 -0.12", "W 2.75 0.01 -0.12", "W -1.83 -2.60 -0.10", "W -2.75 -0.01 -0.11", "W -0.90 2.59 -0.11", "W 1.84 2.59 -0.10", "W -0.91 -1.29 -2.26", "W 0.92 1.29 -2.26", "W 3.65 -2.58 -0.10"]}, "run_times": ["the RPA on PBEsol's orbitals, in the DFT code, 2 runs (64 to 67 atoms): 197 to 204 s each on one H200.", "the RPA on PBEsol's orbitals, for the free adsorbate, in the DFT code (3 atoms): 14 s on one H200."]}